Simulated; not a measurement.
{"formula": "HfZrTiNi3PdAs4", "space_group": "Pm", "property": "relaxed structure and formation energy", "method": {"name": "r²SCAN", "program": "dft", "known_error": "On compounds other than oxides and halides in our tests, it missed measured formation enthalpies by 0.06 eV per atom and volumes by 1.6% on average. Its competing phases and elements may have used any of our builds. Put on one zero, their energies agreed within 0.13 meV per atom in nine of ten, but about one magnetic run in fifty ended in another state."}, "notes": ["A learned potential took the relaxation's first steps, and DFT finished it. No distortion of lower symmetry was looked for, except any that an order of spins or orbitals brings, so the crystal may be unstable against one.", "The values with spin–orbit coupling rest on a further run, with no atom moved. All the others leave it out.", "The hull is built from a list of measured and predicted phases of these elements, in the same method. Most of those were relaxed by a learned potential and then loosely by DFT, which in a few left the potential's cell as it was.", "In our tests the cohesive energies of 22 transition metals missed by 0.4 eV per atom on average, and a compound carries its elements' errors in proportion.", "The states at the Fermi level are averaged over about 0.1 eV.", "A label such as Ni1 counts that element's sites, in the structure's order.", "The formation energy is relative to hcp Hf, ω-Zr (lower in r²SCAN than its usual form), ω-Ti (lower in r²SCAN than its usual form), ferromagnetic fcc Ni, fcc Pd (ferromagnetic in r²SCAN, unlike the real metal; the moments lower that metal by about 10 meV per Pd atom) and black As (not its usual form).", "Our list of phases has no other structure of this formula, so none was compared."], "structure": {"cell": {"a": 6.394, "b": 3.784, "c": 7.289, "beta": 89.84}, "sites": [["Hf", "1a", 0, 0, 0], ["Zr", "1b", 0.0689, 0.5, 0.6147], ["Ti", "1a", 0.5136, 0, 0.1204], ["Ni", "1a", 0.9085, 0, 0.3643], ["Ni", "1b", 0.1551, 0.5, 0.2479], ["Ni", "1b", 0.6944, 0.5, 0.8724], ["Pd", "1a", 0.3949, 0, 0.7347], ["As", "1a", 0.2966, 0, 0.4046], ["As", "1a", 0.777, 0, 0.6782], ["As", "1b", 0.3024, 0.5, 0.9484], ["As", "1b", 0.7748, 0.5, 0.205]], "relaxed_in": "r²SCAN", "before_relaxation": {"source": "a calculated one from the Open Quantum Materials Database", "space_group": "Pm", "cell": {"a": 6.396, "b": 3.804, "c": 7.353, "beta": 90}, "sites": [["Hf", "1a", 0, 0, 0], ["Zr", "1b", 0.071, 0.5, 0.6181], ["Ti", "1a", 0.514, 0, 0.123], ["Ni", "1a", 0.9099, 0, 0.3652], ["Ni", "1b", 0.1615, 0.5, 0.2507], ["Ni", "1b", 0.6944, 0.5, 0.8731], ["Pd", "1a", 0.3965, 0, 0.7393], ["As", "1a", 0.3035, 0, 0.4094], ["As", "1a", 0.7774, 0, 0.6771], ["As", "1b", 0.3034, 0.5, 0.9513], ["As", "1b", 0.7757, 0.5, 0.2061]]}}, "values": {"formation_energy_eV_per_atom": -0.813, "energy_above_hull_meV_per_atom": 21, "cohesive_energy_eV_per_atom": 5.02, "band_gap_eV": 0.0, "states_at_fermi_level_per_eV_per_atom": 0.13, "unenhanced_sommerfeld_coefficient_mJ_per_K2_per_mol_of_atoms": 0.3, "density_g_per_cm3": 8.47, "volume_Å3_per_atom": 16.03, "magnetic_order": "none", "formation_energy_with_spin_orbit_eV_per_atom": -0.812, "band_gap_with_spin_orbit_eV": 0.0, "states_at_fermi_level_with_spin_orbit_per_eV_per_atom": 0.13, "dimensions_of_bonding": 3, "is_polar": true, "nearest_neighbours_Å": {"Ni–As": 2.38, "Pd–As": 2.48, "Ti–As": 2.49, "Zr–As": 2.7, "Hf–Ni": 2.72}, "neighbours": {"Hf": "5 Ni (1 at 2.72, 2 at 2.80 and 2 at 2.88 Å), 5 As (2 at 2.73, 1 at 2.75 and 2 at 2.81 Å), 1 Pd at 3.18 Å, 2 Ti at 3.23 and 3.40 Å and 2 Zr at 3.41 Å [1 more As at 3.51 Å]", "Zr": "5 As (2 at 2.70, 2 at 2.83 and 1 at 2.86 Å), 4 Ni (1 at 2.73, 2 at 2.82 and 1 at 3.04 Å), 2 Pd at 2.95 Å and 2 Hf at 3.41 Å [1 more As at 3.53 Å]", "Ti": "5 As (1 at 2.49, 2 at 2.60 and 2 at 2.64 Å), 5 Ni (2 at 2.86, 1 at 3.09 and 2 at 3.11 Å), 1 Pd at 2.91 Å and 2 Hf at 3.23 and 3.40 Å", "Ni1": "4 As (2 at 2.38, 1 at 2.44 and 1 at 2.50 Å), 2 Ni at 2.60 Å, 1 Hf at 2.72 Å, 2 Zr at 2.82 Å and 1 Ti at 3.09 Å [NiAs₄ tetrahedron, angles 103 to 115°]", "Ni2": "4 As (1 at 2.38, 2 at 2.39 and 1 at 2.45 Å), 2 Ni at 2.60 Å, 1 Zr at 2.73 Å, 2 Hf at 2.80 Å and 2 Ti at 3.11 Å [NiAs₄ tetrahedron, angles 105 to 116°]", "Ni3": "4 As (2 at 2.42, 1 at 2.48 and 1 at 2.57 Å), 2 Ti at 2.86 Å, 2 Pd at 2.88 Å, 2 Hf at 2.88 Å and 1 Zr at 3.04 Å", "Pd": "4 As (1 at 2.48, 1 at 2.49 and 2 at 2.52 Å), 2 Ni at 2.88 Å, 1 Ti at 2.91 Å, 2 Zr at 2.95 Å and 1 Hf at 3.18 Å", "As1": "3 Ni (2 at 2.39 and 1 at 2.50 Å), 1 Pd at 2.49 Å, 1 Ti at 2.49 Å and 2 Zr at 2.83 Å", "As2": "3 Ni (2 at 2.42 and 1 at 2.44 Å), 1 Pd at 2.48 Å, 2 Zr at 2.70 Å and 1 Hf at 2.75 Å", "As3": "2 Ni at 2.38 and 2.57 Å, 2 Pd at 2.52 Å, 2 Ti at 2.64 Å, 2 Hf at 2.73 Å and 1 Zr at 2.86 Å", "As4": "4 Ni (2 at 2.38, 1 at 2.45 and 1 at 2.48 Å), 2 Ti at 2.60 Å and 2 Hf at 2.81 Å"}, "shortest_distances_of_other_pairs_Å": {"Hf–Hf": 3.78, "Zr–Zr": 3.78, "Ti–Ti": 3.78, "Pd–Pd": 3.78}, "lowest_mixture_of_other_formulas": [{"formula": "Ti3Ni4As4", "space_group": "Pm", "share_of_atoms": 0.333, "formation_energy_eV_per_atom": -0.76, "structure_is_from": "OQMD"}, {"formula": "Zr2Ni3As3", "space_group": "Pnma", "share_of_atoms": 0.327, "formation_energy_eV_per_atom": -0.861, "structure_is_from": "OQMD"}, {"formula": "Hf3Pd4As4", "space_group": "Pm", "share_of_atoms": 0.191, "formation_energy_eV_per_atom": -0.847, "structure_is_from": "OQMD"}, {"formula": "Hf3Ni3As4", "space_group": "I-43d", "share_of_atoms": 0.096, "formation_energy_eV_per_atom": -0.851, "structure_is_from": "Alexandria"}, {"formula": "HfPd3", "space_group": "P6_3/mmc", "share_of_atoms": 0.029, "formation_energy_eV_per_atom": -0.881, "structure_is_from": "the Materials Project"}, {"formula": "HfZr3As4", "space_group": "P3m1", "share_of_atoms": 0.024, "formation_energy_eV_per_atom": -1.288, "structure_is_from": "OQMD"}], "energy_above_that_mixture_meV_per_atom": 21}, "notes_on_the_results": {"notes": ["Through its 5 As, Hf shares edges with 2 Hf, 2 Zr, 2 Ti, 5 Ni and 1 Pd, and corners with 4 Ti, 5 Ni and 3 Pd. Through its 5 As, Zr shares edges with 2 Hf, 2 Zr, 4 Ni and 2 Pd, and corners with 4 Ti, 6 Ni and 2 Pd. Through its 5 As, Ti shares edges with 2 Hf, 2 Ti, 5 Ni and 1 Pd, and corners with 4 Hf, 4 Zr, 5 Ni and 3 Pd. Through its 4 As, Ni1 shares edges with 1 Hf, 2 Zr, 1 Ti and 2 Ni, and corners with 3 Hf, 3 Ti, 6 Ni (Ni–As–Ni 105 to 129°) and 2 Pd. Through its 4 As, Ni2 shares edges with 2 Hf, 1 Zr, 2 Ti and 2 Ni, and corners with 3 Zr, 2 Ti, 4 Ni (Ni–As–Ni 105 to 126°) and 4 Pd. Through its 4 As, Ni3 shares edges with 2 Hf, 1 Zr, 2 Ti and 2 Pd, and corners with 2 Hf, 3 Zr and 8 Ni (Ni–As–Ni 103 to 129°). Through its 4 As, Pd shares edges with 1 Hf, 2 Zr, 1 Ti and 2 Ni, and corners with 3 Hf, 2 Zr, 3 Ti, 6 Ni and 2 Pd (Pd–As–Pd 97°).", "No lower state came from starting with parallel or opposed spins.", "It has no gap, as the valence and conduction bands overlap, by at least 0.24 eV.", "With spin–orbit coupling it has no gap, as the valence and conduction bands overlap by at least 0.23 eV. Without it there is none, as they overlap by at least 0.24 eV. The two overlaps come from different k-points, so a change in them needn't all be the coupling's."]}, "run_times": {"relaxation_and_ground_state": ["The learned potential PET-OMat, first guess at the structure, which DFT may not use (11 atoms): 8 s on 4 vCPUs (AMD EPYC).", "r²SCAN single point, 4 runs (11 atoms): from 25 s (192 k-points, light settings) to 39 s (48 k-points, spin-polarised) on 4 vCPUs (AMD EPYC), summing to 2.1 min.", "r²SCAN single point, 8 runs: from 17 s (11 atoms, 192 k-points, spin-polarised, light settings) to 49 s (22 atoms, 96 k-points, spin-polarised, light settings) on 16 vCPUs (AMD EPYC), summing to 4.2 min.", "r²SCAN relaxation (11 atoms, 216 k-points, 6 steps): 30 s on 16 vCPUs (AMD EPYC).", "r²SCAN single point with band energies, 3 runs (11 atoms, 252 k-points): from 17 s (bands at 30 k-points) to 78 s (bands at 1,147 k-points) on 16 vCPUs (AMD EPYC), summing to 2.2 min.", "r²SCAN single point with density of states (11 atoms, 96 k-points, 768-point k-mesh for the density of states): 20 s on 16 vCPUs (AMD EPYC).", "r²SCAN+SOC single point with density of states (11 atoms, 96 k-points, 768-point k-mesh for the density of states): 1.9 min on 16 vCPUs (AMD EPYC).", "r²SCAN+SOC single point with band energies (11 atoms, 96 k-points, bands at 14 k-points): 36 s on 16 vCPUs (AMD EPYC).", "Together these used 2.8 vCPU-hours."]}}